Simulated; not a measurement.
{"formula": "CaMnP2O7", "space_group": "P2_1/c", "property": "orbital make-up of the electronic states", "method": {"name": "r²SCAN+U (U = 1.7 eV on Mn), with Löwdin's projections of the states", "program": "our DFT code", "known_error": "In our tests on eleven compounds of Cr to Ni, VASP's U, which acts on other orbitals than our DFT code's, gave the d states 1 to 9 points more of the valence edge, in one made the lowest empty state another band's, and moved the d states' centre up by up to 0.4 eV and the anion's p down by up to 0.6 in the five where those were compared, while another choice of orbitals often changes a share by 10 to 60% of itself."}, "notes": ["Our DFT code projects the states on free atoms' orbitals, made orthogonal by Löwdin's method, and our own script averages over energy, so counts and shares are approximate.", "A shell's centre is the mean energy of the middle 80% of its filled states, over all its element's atoms, and its marks are the means around their 10% and 90% points. Its count includes its share of the bonds, so a formally empty shell has one too.", "What a shell has below the lowest energy that is counted, as in the 2s bands of N, O and F, is left out, so its count can be short.", "Energies are from the valence-band top, and states are counted down to −12 eV. A shell may have gaps between its marks, so its centre is a mean and needn't be a level. Weight in a distant band can pull a mark far out, and the centre too.", "The U lowers the filled states of the shell that it acts on and raises the empty ones, so these figures depend on its size.", "The shares of the highest filled and the lowest empty state are means over any states that are degenerate with them. Those within 0.3 eV can differ, since a flatter band nearby can outweigh that state.", "The empty d shell of Ca is projected on for the shares, and not for the counts.", "The d shell of Ca is wide enough to take in part of the neighbours' states, so its weight in the filled states can be too high.", "The remaining notes are on the crystal's structure and ground state.", "In our tests on oxides of divalent Mn or Ni, the gap in r²SCAN with a U was mostly too narrow, by up to 1.8 eV.", "r²SCAN+U can choose the wrong magnetic order, or give one to a crystal that really has none."], "caution": "Some of these results are doubtful; see the notes after them.", "structure": {"cell": {"a": 5.241, "b": 8.281, "c": 13.718, "beta": 113.2}, "sites": [["Ca", "4e", 0.0559, 0.1895, 0.271], ["Mn", "4e", 0.4138, 0.1383, 0.5983], ["P", "4e", 0.2274, 0.7181, 0.0248], ["P", "4e", 0.4155, 0.5213, 0.6735], ["O", "4e", 0.0377, 0.1752, 0.4602], ["O", "4e", 0.2081, 0.7076, 0.9116], ["O", "4e", 0.3013, 0.5961, 0.556], ["O", "4e", 0.2707, 0.039, 0.7785], ["O", "4e", 0.278, 0.6136, 0.736], ["O", "4e", 0.3152, 0.1518, 0.1598], ["O", "4e", 0.4746, 0.618, 0.0984]], "relaxed_in": "r²SCAN+U (U = 1.7 eV on Mn)", "starting_structure": "a guess, made by putting other elements into a known structure and scaling its cell"}, "values": {"filled_shells": {"Mn 3d": {"electrons_per_atom": 5.2, "centre_eV": -2.16, "lower_mark_eV": -4.8, "upper_mark_eV": -0.3}, "P 3p": {"electrons_per_atom": 1.1, "centre_eV": -6.37, "lower_mark_eV": -9.6, "upper_mark_eV": -3.6}, "O 2p": {"electrons_per_atom": 5.1, "centre_eV": -4.01, "lower_mark_eV": -7.4, "upper_mark_eV": -1.8}}, "shares_within_0.3_eV_of_the_valence_band_top_percent": {"Mn 3d": 55, "O 2p": 39, "P 3p": 1, "the rest": 4}, "shares_within_0.3_eV_of_the_conduction_band_bottom_percent": {"Mn 3d": 17, "O 2p": 4, "Ca 3d": 2, "P 3p": 1, "the rest": 77}, "shares_of_the_highest_filled_state_percent": {"Mn 3d": 54, "O 2p": 41, "P 3p": 1, "the rest": 4}, "shares_of_the_lowest_empty_state_percent": {"Mn 3d": 9, "O 2p": 2, "Ca 3d": 1, "P 3p": 1, "the rest": 86}}, "ground_state": {"method": "r²SCAN+U", "program": "our DFT code", "energy_above_hull_meV_per_atom": 7, "magnetic_order": "antiferromagnetic"}, "notes_on_the_results": {"notes": ["The rest of the states lies in shells that aren't named, such as most elements' outer s, or in no orbital, as between the atoms. At the conduction-band bottom it is so large that the named shells are a poor description. Most metals' empty p shells aren't projected on, so their neighbours' counts and shares take in part of that weight.", "The remaining notes are on the crystal's structure and ground state.", "The crystal lies 7 meV per atom above another structure of this formula, a measured one (COD 4030862) in space group P-1."]}, "run_times": {"this_property": ["Our DFT code, r²SCAN+U single point with density of states, 2 runs (88 atoms, 3×3×3 k-mesh, 210-point k-mesh for the density of states, spin-polarised): 12 to 15 min each on 16 vCPUs (Intel Xeon).", "Of these, the runs added for the analysis of the shells (methods run: r²SCAN+U) used 4.0 vCPU-hours.", "Of these, the runs added for the analysis of the band edges (methods run: r²SCAN+U) used 3.1 vCPU-hours.", "A calculation may also rest on runs that weren't added for it."]}}